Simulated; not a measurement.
{"formula": "MnCu7", "space_group": "Fm-3m", "property": "barrier to an atom's migration", "of": {"atom": "Cu", "mechanism": "vacancy", "path": "the easiest"}, "method": {"name": "r²SCAN in a supercell, on paths from nudged elastic bands in the learned potential PET-OMat", "program": "The DFT code, with UPET 0.3.1 and ASE 3.30 for the paths", "known_error": "For vacancies in eight pure metals in our tests, plain r²SCAN missed measured barriers by 0.12 eV on average."}, "notes": ["The barrier is the least energy, above the lowest form of one isolated vacancy, at which the hops that were found join into an endless path. The energy to make the vacancy, its binding to other defects, and zero-point motion are left out.", "The supercell has 64 atoms and repeats every 10.3 Å, with the crystal's lattice held. The vacancy is neutral, since the crystal is a metal.", "Each energy has its own size correction, for the strain between the defect and its periodic copies, which the potential finds in a cell of 256 atoms.", "PET-OMat takes no spins as input, and learned mostly from parallel ones.", "An element's sites are numbered in the order in which the structure lists them.", "Fixed settings of the search for hops, unless a run says otherwise: BFGS relaxes the defect's forms to 0.015 eV/Å or for 150 steps, whichever comes first. A band starts with 5 to 9 images between its ends, and has springs of 1 eV/Å² and the improved tangent. FIRE moves it to 0.3 eV/Å or for 25 steps, and then, with its top image climbing and looser limits for the others, to 0.04 eV/Å or for 80 steps. A band that passes a resting place is split there. A top image that hasn't settled is then moved on its own, by BFGS. A hop is given up if its ends relax to other places, if over 0.12 eV/Å is left on its top image, or if an atom jumps over 2.2 Å between images. In a larger cell BFGS relaxes each form and saddle to 0.01 eV/Å or for 110 steps, with a saddle kept from moving along its band. Any band still running 120 minutes into the search is stopped, and so is any relaxation at 180 minutes.", "Fixed settings of DFT's correction of a hop: it takes up to 10 quasi-Newton steps, which start from the potential's force constants and move no atom over 0.2 Å. They end once the next is predicted to change the energy by under 0.02 eV, or 0.06 after the last that is allowed, and that change is added. A saddle whose first forces reach 0.15 eV/Å (rms) is also tested by a step off it, if any step is left.", "The remaining notes are on the crystal's structure and ground state.", "r²SCAN can give a metal moments that are too large, or that the real one lacks, and can choose the wrong order."], "caution": "Some of these results are doubtful; see the notes after them.", "values": {"barrier_eV": 0.75, "path_crosses_the_crystal": "in all three directions", "hops_calculated_in_DFT": [{"between": "Cu2 and Cu1", "length_Å": 2.56, "direction": "along ⟨110⟩", "saddle_above_the_lowest_form_eV": 0.75}, {"between": "Cu2 and Cu2", "length_Å": 2.56, "direction": "along ⟨110⟩", "saddle_above_the_lowest_form_eV": 0.79}], "energy_above_the_lowest_form_eV": {"Cu2": 0.0, "Cu1": 0.2}, "neighbours_of_the_moving_atom": {"at_the_limiting_saddle": "4 Cu at 2.37 Å and 2 Mn at 2.71 Å", "nearest_other_atom_there": "Cu at 2.80 Å", "nearest_Cu_there_had_they_not_moved": "2.22 Å", "nearest_Cu_when_it_is_on_its_lattice_site": "12 at 2.56 Å"}, "size_correction_in_the_barrier_eV": 0.0, "by_the_learned_potential_alone": {"barrier_eV": 0.71, "energies_along_the_limiting_hop_without_size_correction_eV": [0.0, 0.17, 0.49, 0.71, 0.6, 0.32, 0.13], "limiting_hop_bows_by_Å": 0.0}}, "structure": {"cell": {"a": 7.248}, "sites": [["Mn", "4a", 0, 0, 0], ["Cu", "4b", 0.5, 0.5, 0.5], ["Cu", "24d", 0, 0.25, 0.25]], "relaxed_in": "r²SCAN", "starting_structure": "an ordered model of a disordered alloy, made by putting other elements into a structure from the Materials Project or the Crystallography Open Database and relaxing it with the learned potential PET-OMat"}, "ground_state": {"method": "r²SCAN", "program": "dft", "energy_above_hull_meV_per_atom": 37, "magnetic_order": "antiferromagnetic"}, "notes_on_the_results": {"notes": ["The potential's own values, the neighbours at the saddle and the size corrections come from structures that the learned potential PET-OMat relaxed and DFT didn't. The potential was trained on PBE.", "As the potential relaxes it, without DFT, the vacancy is lowest at Cu2. It is 0.14 eV higher at Cu1.", "For the lowest vacancy, the limiting saddle, the other form and the other saddle, DFT's energy is that of a structure which the potential relaxed and DFT didn't, since DFT's forces on it were already small. Only hops between Cu's own sites were tried, though in an alloy a path through another element's may be lower.", "The supercell's net moment is 0.0 μB with the vacancy at rest, and 0.0 at the saddle. Each was started from one pattern of spins, and other states of the spins or orbitals, which weren't searched, could shift the barrier.", "On the potential's vacancy and saddle, r²SCAN found forces of 0.03 eV/Å (rms), so small that the energy to be gained by relaxing was only estimated.", "In the supercell the potential has 0.71 eV for the saddle that limits its own easiest path, and on the same structures, with no atom moved, a second potential, MACE-MPA-0, has 0.65 eV.", "The search follows a limited number of forms and hops, and can miss a lower path. Of 4 candidate hops, 2 were followed to a saddle.", "The remaining notes are on the crystal's structure and ground state.", "In its magnetic order, a distortion strains the crystal by up to 0.5%, which is averaged out in the structure that is given."]}, "run_times": {"this_property": ["The learned potential PET-OMat, relaxations and nudged elastic bands for a vacancy's hops (63 atoms, at least 2 paths, minima and saddles relaxed again with 255 atoms): 64 s on 16 vCPUs (Intel Xeon).", "The learned potential PET-OMat, finite-difference Hessian to precondition DFT's steps, 4 runs (63 atoms): 36 to 43 s each on 4 vCPUs (AMD EPYC), summing to 2.6 min.", "r²SCAN single point, 4 runs (63 atoms, 4×4×4 k-mesh, spin-polarised): 89 s to 4.7 min each on 16 vCPUs (AMD EPYC), summing to 13 min.", "Together these used 4.0 vCPU-hours."]}}